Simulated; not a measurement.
{"defect": "a dangling bond on Si, backed by two Si and one O", "passivant": "F", "place": "0.6 Å into the Si from interface 1, the upper (001) face of Si under SiO₂", "stack": "Al-doped HfO₂/SiO₂ on Si(001)", "series": ["one dangling bond's passivants (at H101, a dangling bond on Si, backed by two Si and one O) in a stack of Al-doped HfO₂/SiO₂ on Si(001), by the passivant", "F on the dangling bonds in a stack of Al-doped HfO₂/SiO₂ on Si(001)"], "model": "The clean cell has 290 atoms and is 10.9 × 10.9 Å in the plane. It repeats 16 Å of Si, 6 Å of amorphous SiO₂, 11 Å of amorphous HfO₂ and 5 Å of amorphous SiO₂, with no vacuum. The cell is a periodic stack of 16 Å of Si(001), at its own r²SCAN lattice in the plane, and 11 Å of amorphous HfO₂, of about 9.2 g/cm³, with 6 Å of amorphous SiO₂ between them on each side. Two Al atoms (1.7×10¹⁴ cm⁻²) lie at each interface of the SiO₂ with the HfO₂, as a dipole layer. The channel's two faces have 24 Si–O and 4 Si–H bonds, and 2 Si–Si between their own atoms. The film has just enough oxygen to close every shell. The learned potentials NEP89 and PET-MAD melted the film and cooled it over about 160 ps, with restraints that kept the faces' chosen bonds, the layers and a small dipole, and kept it from crystallising. It was chosen from several such quenches for a clean gap and a weak field in the channel, in r²SCAN. r²SCAN made and undid 24 defects in it, to let it settle, and relaxed its atoms and its period. A real interface has many local structures, and this is only one model.", "method": "Plane-wave PAW DFT in our DFT code, with waves that fade out about a cutoff of 510 eV and end at 561, the one k-point (¼, ¼, ¼) and 0.01 eV of Gaussian smearing. The meta-GGA r²SCAN and the screened hybrid HSE06 each relaxed all the atoms, at a fixed lattice. The learned potential PET-MAD, which knows no charge, relaxed 10 starts of the bare defect and 40 with the passivant, and proposed their forms. Rough neutral single points, and then the relaxed states' orbitals, suggested which charges could be stable with the Fermi level between about -1.6 and 2.7 eV on HSE06's scale below. No charge past ±4 was tried, nor past ±2 in a cell that differs from the clean one only by an O atom or an added H. r²SCAN relaxed the likeliest forms, and any that were built by rule, with the charge +1, 0 or −1 when bare and 0 with the passivant. In each charge that the passivated one held, it also relaxed any new form among the lowest two that another learned potential found from those forms and 32 or more distortions. For the passivated defect that search had two rounds, whose starts and forms are counted together, repeats included. The second had more and other distortions, and handed up to twice as many forms to r²SCAN. HSE06 relaxed the lowest of them, and further starts. Each charge's lowest state was then solved again with a free spin and a search for lower electronic states. A charge counts only if it stays at the defect, and its periodic images are removed by this study's own solution of Komsa and Pasquarello's model for layered dielectrics. The single points are only of the charges that HSE06 holds. So small a cell can't show a shallow level. A layer's band edges are calculated apart, in the same functional on a k-mesh, and lined up by the potential at its inner atoms. They are the bulk material's, and lack a thin layer's confinement, though a monolayer's are those of the lone sheet. A crystal's have r²SCAN's shift from spin–orbit coupling, which nothing else has, and a glass's lie in the tails of its bands. No energy has vibrations or temperature.", "known_errors": "Against 10 measured activation energies of H₂'s reaction with dangling bonds and of the H's loss, with zero-point terms, HSE06 was 0.35 eV off on average (16% of their size). That missed our marks, but beat predicting no change between like cases. The others' mean misses were: HISS 0.36 eV (17%), r²SCAN 0.39 eV (18%). At the Si and Ge of a channel, its barriers counted from H₂ in the gas were on average 0.33 eV too low (21%), and its energies to free an H atom 0.48 eV too high (18%). Some of the measured barriers count from H₂ dissolved in the oxide, which could move that first error by 0.1 eV (6%) either way. Those are all in Si, SiGe, SiC or SiO₂, and no other material's, passivant's or step's energy was checked. r²SCAN's anharmonic X–H stretches were on average 2.6% from 12 measured ones, some of them on free surfaces. That failed our check, as it did no better between like cases than predicting no change. Against 10 measured levels of dangling bonds at Si and SiC under SiO₂, HSE06 was 0.58 eV off on average (28% of the gap). That failed our check, as it did no better between like cases than predicting no change. On Si its +1/0 levels were on average 0.31 eV too low (28%), and its 0/−1 levels 0.13 eV too high (12%). On SiC those of a C adatom over a second-layer C, which may not be the measured centre, were 2.01 eV too high (62%). Against 46 measured levels of main-group defects in bulk crystals, placed in the middle of such stacks' channels, HSE06 gave a value for 43, and was 0.13 eV off on average (7% of the gap). That missed our marks, but beat predicting no change between like cases. Against 24 measured levels of transition metals placed likewise, HSE06 was 0.18 eV off on average (13% of the gap). That passed our check. Against 9 measured levels in insulators, which are less surely assigned, HSE06 gave a value for 7, and was 0.54 eV off on average (8% of the insulator's calculated gap), mostly too low. That missed our marks, but beat predicting no change between like cases. Against 36 measured valence offsets at insulators, HSE06 was 0.73 eV off on average (36% of their size), mostly too low. That missed our marks, but beat predicting no change between like cases. HSE06's isotropic hyperfine couplings were a median of 22% from 9 measured ones. That missed our marks, but beat predicting no change between like cases. A 4×4 k-mesh moved r²SCAN's formation energies of seven defects by up to 0.03 eV (about 1%) in a stack on Si that is 12 Å wide, and a Si vacancy's by 0.18 eV (about 5%) in one of 11 Å. The search for forms had one round unless the method says two, and it can miss a lower one, above all in a glass. After one round, a harder search put some charge over 0.1 eV lower in r²SCAN in 18 of 70 random defects, by 0.55 eV on average (19% of those formation energies) and up to 1.3. After two, a third round did so in 8 of 50 others, by 0.47 eV on average (23% of those formation energies) and up to 1.0. A state with fewer than two unpaired electrons had our DFT code's light search for lower electronic states, and its standard one lowered none of 180 such states. In 139 defects, VASP's r²SCAN levels on the same structures differed by 0.02 eV on average (0.8% of the first layer's HSE06 gap). In 73 cases drawn at random, a wider search from another seed found a passivated form over 0.1 eV lower in r²SCAN for 21, by up to 3.44 eV (74% of its binding energy). In 69 cases, VASP's r²SCAN binding energy on the same structures differed by 0.03 eV on average (0.5%).", "notes": ["The stack was built round an H atom at this site, so a larger passivant may have less room than one that was there as the insulator grew.", "In each charge the search preferred forms in which the passivant stays as a cap on that atom. One with other bonds can be lower.", "The lone interstitial: In HSE06's charge +1 it brings the new bonds Si54–F291 and Si57–F291. In HSE06's charge −1 it brings the new bond Si40–F291.", "Bare: At a level outside the gap of Si, one of the two charges would in time give its carrier to those bands. It stays at the defect here, since this thin cell's gap is wider or its own atoms hold it.", "With the passivant: No other charge was run, as no form had an orbital at the defect that could take one in that range. This cell can't show a shallow level."], "conventions": "Edges, levels and orbitals count from each functional's own valence edge of Si, where that layer comes nearest to the bare defect, though a lone interstitial inside that layer counts from the edge at its own place. A built-in field makes that edge vary with depth, which moves any energy that changes the charge. A binding energy is what it takes to remove the passivant, and a reaction energy is negative where passivation gives energy off. An energy at an edge or at mid-gap has the Fermi level there in Si, and each defect in its lowest held charge. Atoms keep their numbers in the clean stack, added ones follow those, and z runs across the layers. Each near atom is at its periodic image nearest the defect, so a bond may cross the cell's edge. An IAO charge is an atom's charge in our DFT code's intrinsic atomic orbitals.", "band_edges_eV": {"HSE06": {"Si": {"valence": 0.0, "conduction": 1.13}, "amorphous SiO₂": {"valence": -3.61, "conduction": 3.87}, "amorphous HfO₂": {"valence": -3.36, "conduction": 2.19}}, "HISS": {"Si": {"valence": 0.0, "conduction": 1.41}, "amorphous SiO₂": {"valence": -4.1, "conduction": 4.44}, "amorphous HfO₂": {"valence": -3.79, "conduction": 2.57}}, "TASK": {"Si": {"valence": 0.0, "conduction": 1.0}, "amorphous SiO₂": {"valence": -3.36, "conduction": 5.14}, "amorphous HfO₂": {"valence": -3.11, "conduction": 2.2}}, "r²SCAN": {"Si": {"valence": 0.0, "conduction": 0.76}, "amorphous SiO₂": {"valence": -3.07, "conduction": 3.29}, "amorphous HfO₂": {"valence": -2.78, "conduction": 1.66}}, "G₀W₀ from HSE06, in the bulk crystal, on HSE06's scale, with no like correction to the defect's levels": {"known_error": "G₀W₀'s edges aren't shown to be better than the hybrids'. It has no vertex terms or vibrations, its gap of Si is 1.41 eV, or 26% over the 1.12 measured at room temperature, and a start from r²SCAN made seven crystals' gaps 6 to 15% narrower.", "Si": {"valence": -0.55, "conduction": 0.86}}}, "binding_energy_eV": {"against a free F atom": {"with both in charge 0": {"HSE06": 6.15, "HISS": 6.28, "r²SCAN": 6.28}, "at the valence edge": {"HSE06": 5.85, "HISS": 5.86, "r²SCAN": 6.2}, "at mid-gap": {"HSE06": 6.15, "HISS": 6.28, "r²SCAN": 6.28}, "at the conduction edge": {"HSE06": 6.15, "HISS": 6.28, "r²SCAN": 6.28}}, "against interstitial F, as found at one place 6.6 Å into the Si": {"at the valence edge, where HSE06 gives that the charge +1": {"HSE06": 2.7, "r²SCAN": 3.03}, "at mid-gap, where HSE06 gives that the charge +1": {"HSE06": 3.56, "r²SCAN": 3.49}, "at the conduction edge, where HSE06 gives that the charge −1": {"HSE06": 3.51, "r²SCAN": 3.53}}}, "reaction_energy_at_mid-gap_eV": {"exchanging atoms with F₂ molecules": {"HSE06": -5.38, "HISS": -5.63, "r²SCAN": -5.42}, "from HF, giving off 1/2 H₂": {"HSE06": -2.47, "HISS": -2.59, "r²SCAN": -2.6}}, "effect on the gap of Si": {"bare, it has a deep level in the gap; with the passivant, it is neutral across the gap": ["HSE06", "HISS", "r²SCAN"]}, "lowest_held_charges_as_the_Fermi_level_rises_through_that_gap": {"bare": {"HSE06": ["+1", "0"], "HISS": ["+1", "0"], "TASK": ["0", "−1"], "r²SCAN": ["+1", "0"]}, "passivated": {"HSE06": ["0"], "HISS": ["0"], "r²SCAN": ["0"]}}, "charge_transition_levels_eV": {"bare": {"+1/0": {"HSE06": 0.3, "HISS": 0.42, "TASK": -0.11, "r²SCAN": 0.07}, "0/−1": {"HSE06": 1.2, "HISS": 1.56, "TASK": 0.98, "r²SCAN": 0.96}}, "passivated": "No deep level was found."}, "agreement_of_the_functionals": {"spread_of_the_binding_energy_at_mid-gap": "0.13 eV, or 2% of HSE06's binding energy", "all_give_the_reaction_with_the_elements_one_sign": true, "all_give_one_effect_on_the_gap": true}, "bare_at_mid-gap_in_HSE06": [{"charge": "0", "net_spin_moment_mu_B": 1, "atoms": [{"atom": "Si90", "bonds_angstrom": {"O97": 1.645, "Si81": 2.326, "Si82": 2.327}, "bond_angles_degrees": [104.5, 105.2, 113.2], "iao_charge": 0.55, "iao_charge_in_the_clean_stack": 0.69}], "largest_move_of_a_host_atom_angstrom": {"within 5 Å": 0.04, "beyond": 0.01}, "hirshfeld_spins": {"Si90": 0.59}, "hyperfine_couplings_MHz": [{"atom": "Si90", "isotope": "Si-29", "isotropic": -475.8, "principal_values": [-607.2, -411.5, -408.6]}, {"atom": "Si82", "isotope": "Si-29", "isotropic": -37.8, "principal_values": [-51.8, -31.8, -29.7]}, {"atom": "Si81", "isotope": "Si-29", "isotropic": -35.2, "principal_values": [-50.1, -28.8, -26.9]}, {"atom": "O97", "isotope": "O-17", "isotropic": -30.4, "principal_values": [-45.5, -23.1, -22.4]}], "localised_orbitals": [{"eV": -0.14, "spin": "up", "filling": 1.0, "share_on_the_near_atoms": 0.78, "largest_shares": {"Si90": 0.42, "Si81": 0.08, "Si82": 0.08}}], "included_correction_for_periodic_images_eV": 0.0}], "passivated_in_HSE06": [{"charge": "0", "net_spin_moment_mu_B": 0, "atoms": [{"atom": "F291", "bonds_angstrom": {"Si90": 1.59}, "iao_charge": -0.53}, {"atom": "Si90", "bonds_angstrom": {"F291": 1.59, "O97": 1.625, "Si82": 2.32, "Si81": 2.323}, "bond_angles_degrees": [105.9, 106.0, 107.3, 110.2, 112.3, 114.5], "iao_charge": 1.16, "iao_charge_in_the_clean_stack": 0.69}], "new_bonds_angstrom": {"Si90–F291": 1.59}, "largest_move_of_a_host_atom_angstrom": {"within 5 Å": 0.08, "beyond": 0.02}, "included_correction_for_periodic_images_eV": 0.0, "near_atoms_angstrom": {"F291": [0.33, 0.34, 0.63], "Si90": [-0.33, -0.34, -0.63], "O97": [-1.42, -1.42, -0.08], "Si82": [1.24, -1.58, -1.8], "Si81": [-1.53, 1.17, -1.93], "O202": [0.97, 2.36, 2.46], "Si89": [-2.49, -2.59, -0.47], "O102": [-2.27, 2.81, 0.7], "O104": [2.62, -2.56, 1.06], "Si91": [-3.07, 2.3, -0.61], "Si93": [2.2, -3.2, -0.37], "Si76": [-0.1, 2.58, -3.13], "Si77": [2.6, -0.16, -3.11], "O134": [-0.79, 1.03, 3.93], "O106": [3.06, 2.61, 0.99], "Si74": [-0.12, -2.89, -3.22], "Si73": [-2.9, -0.23, -3.21], "Si138": [-0.15, 2.49, 3.6], "Si189": [2.52, 2.78, 2.49]}}], "run_times": ["r²SCAN relaxation in our DFT code, 9 runs (289 to 290 atoms): 133 to 393 s each on 16 vCPUs (AMD EPYC).", "search of the defect's forms with the learned potential PET-MAD, 5 runs (289 to 291 atoms): 260 to 385 s each on 16 vCPUs (AMD EPYC, Intel Xeon).", "r²SCAN single point with a search for lower states in our DFT code, 4 runs (289 to 290 atoms): 171 to 384 s each on 32 vCPUs (AMD EPYC).", "r²SCAN rough single points on the proposed forms in our DFT code, 11 runs (289 to 291 atoms): 99 to 365 s each on 16 vCPUs (AMD EPYC, AMD EPYC 9755, Intel Xeon Platinum 8375C).", "HSE06 relaxation in our DFT code, 4 runs (289 to 290 atoms): 542 to 1,233 s each on 32 vCPUs (AMD EPYC, Intel Xeon).", "HSE06 single point with a search for lower states in our DFT code, 4 runs (289 to 290 atoms): 70 to 77 s each on one H200.", "HISS single point with a search for lower states in our DFT code, 4 runs (289 to 290 atoms): 84 to 104 s each on one H200.", "TASK single point with a search for lower states in our DFT code, 4 runs (289 to 290 atoms): 187 to 435 s each on 32 vCPUs (AMD EPYC).", "r²SCAN relaxation in our DFT code, 23 runs (290 to 291 atoms): 14 to 35 s each on one H100.", "relaxations with a learned potential, and not DFT, 6 runs (290 to 291 atoms): 7 to 13 s each on one shared H100.", "r²SCAN single point with a search for lower states in our DFT code, 3 runs (290 to 291 atoms): 20 s each on one H100.", "HSE06 relaxation in our DFT code, 5 runs (290 to 291 atoms): 23 to 103 s each on one H100.", "HSE06 single point with a search for lower states in our DFT code, 3 runs (290 to 291 atoms): 75 to 76 s each on one H100.", "HISS single point with a search for lower states in our DFT code (290 atoms): 95 s on one H100."]}